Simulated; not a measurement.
{"material": "amorphous SiO₂/largely crystalline HfO₂ with an oxide layer of 75% Ce and 25% Nb", "family": "dipole layers between amorphous silica and largely crystalline hafnia", "design": {"dopant": "Nb", "codopant": "Ce", "share": 75}, "added_cations_1e14_per_cm2": {"Ce": 5.44, "Nb": 1.81}, "method": "Learned potentials made this structure. NEP89 quenched the two films, and PET-MAD relaxed them, and then, with every mass set to 25 u, melted the middle of the stack at 5000 K, held it at 3200 K for 4.5 ps, cooled it to 1400 K in 9 ps and then to 100 K, and relaxed it. r²SCAN at 500 eV (PAW, Γ point, dipole correction) then relaxed it for up to 12 steps, towards 0.12 eV/Å. Atoms tagged 0 stayed where the potentials put them, and those tagged 2 moved as one body. The undoped stacks' and crystalline oxides' values were calculated beforehand in the DFT code, with the same PAW files. A threshold shift is the vacuum step of a blank, which is the same stack with a layer of HfO₂, less this stack's.", "check_against_measurements": "This method missed its check: for six elements, differences between mean shifts were 0.32 V off, where 0.25 was allowed and predicting no change gives 0.44. That supports a large change's direction, and not its size. The other quantities are unchecked. No measured shift was compared for Ce. No measured shift was compared for Nb.", "limits": "There is no silicon channel, gate metal or fixed charge, and the layer was put at the interface by hand. The potentials have no explicit long-range electrostatics. PET-MAD's energies favour large dipoles more than r²SCAN's do, so it probably exaggerates differences between layers. The slab's free faces can set its gap. The melt's height is fixed by an assumed volume for each oxide, which the added thickness mostly repeats.", "note": "This is one small glass. Its step scatters from glass to glass by 0.6 to 1.2 V, depending on the layer, so only the mean of many is a prediction. A state's shares are as the DFT code divides it among the atoms, and another division would give other shares.", "zero_of_the_shifts": "The blank only adds HfO₂ to HfO₂, which should shift nothing, yet its vacuum step lies 0.26 ± 0.05 V from that of the stack with no layer, for an unknown cause. So the zero of these shifts is unsure by about that much, and those from the blank were mostly more negative than the measured ones.", "threshold_shift_of_all_cells_V": {"mean": -0.548, "standard_error": 0.058, "cells": 121, "mean_from_the_stack_with_no_layer": -0.285}, "r2SCAN": {"vacuum_step_hafnia_less_silica_eV": -0.477, "slab_gap_eV": 0.979, "highest_filled_state_shares": {"Si": 0.0, "O": 0.95, "Hf": 0.05, "Ce": 0.0, "Nb": 0.0}, "lowest_empty_state_shares": {"Si": 0.0, "O": 0.03, "Hf": 0.0, "Ce": 0.97, "Nb": 0.0}, "threshold_shift_V": -0.77, "largest_force_left_eV_per_angstrom": 0.578, "dopants": {"Ce": {"effective_coordination_number": 4.73, "oxygen_bond_angstrom": 2.21, "share_of_its_oxygens_on_Si": 0.46, "share_of_its_oxygens_on_Hf": 0.5}, "Nb": {"effective_coordination_number": 4.4, "oxygen_bond_angstrom": 1.909, "share_of_its_oxygens_on_Si": 0.11, "share_of_its_oxygens_on_Hf": 0.67}}, "Si_O_Si_bridges": 42, "oxygens_on_one_Si": 12, "O_O_bonds": 0}, "structure_from_the_learned_potentials": {"cell_angstrom": [10.5, 10.5, 29.0], "elements": "Si O O O O O O Si O Si O O Si O Si Si O O O O O O O Si O Si Si Si O Si O O Si O Si O O O Si Si O O O O O O Si Si O O O O O O Si Si O O O O O Si Si O O O O Si O Si O Si Hf O O Hf O O Hf Hf Hf O O Hf O O Hf O O O O O O Hf Hf O O Hf O O O O O O O O Hf O O Hf O O Hf Hf O O Hf O O O O O O Hf O Hf O O O Hf O O O Hf Hf Hf Hf O O O O O Hf Hf O O Ce O Ce Ce O O Nb O O O O O O O O O O Ce Nb O Ce Ce O", "tags": "1110101010101110100110010101011000111110100101100001110011010011010000012111122211122211212122121112111211122212212212112221211112122121212122221111111111111111111111111", "positions_angstrom": [[5.895, 3.934, 12.341], [2.196, 0.055, 10.813], [0.698, 3.819, 11.973], [4.388, 4.452, 5.89], [4.278, 9.505, 9.65], [7.135, 4.186, 5.823], [2.533, 4.98, 10.314], [8.097, 5.47, 6.198], [6.684, 2.548, 11.92], [2.338, 1.19, 5.634], [6.454, 1.329, 9.619], [5.652, 2.505, 7.267], [5.146, 8.152, 9.393], [7.555, 6.183, 9.919], [0.71, 2.77, 13.212], [0.326, 8.301, 8.259], [6.66, 8.602, 9.92], [5.387, 7.601, 7.867], [7.51, 8.94, 6.801], [2.195, 2.796, 13.869], [3.591, 5.938, 12.509], [2.685, 3.723, 7.602], [7.8, 0.941, 7.391], [1.056, 4.285, 10.407], [9.202, 10.196, 5.245], [7.463, 2.202, 10.563], [0.176, 9.542, 5.577], [3.056, 8.476, 13.344], [9.549, 5.746, 5.497], [3.694, 0.395, 10.304], [8.564, 7.477, 16.555], [5.148, 8.707, 5.606], [6.307, 1.23, 8.039], [0.181, 9.492, 7.191], [1.344, 9.199, 10.952], [5.084, 4.465, 11.006], [9.296, 8.154, 9.019], [4.446, 6.914, 10.166], [7.407, 4.928, 8.911], [5.132, 10.328, 5.862], [7.08, 4.967, 12.701], [1.743, 5.409, 5.662], [5.978, 4.854, 8.104], [10.336, 5.329, 10.288], [0.517, 6.892, 7.469], [3.465, 1.628, 9.24], [3.896, 5.597, 10.966], [0.481, 6.482, 5.895], [0.49, 7.967, 5.109], [2.345, 2.781, 5.176], [3.814, 0.568, 5.316], [8.761, 1.316, 10.942], [1.36, 8.495, 9.468], [10.34, 9.687, 11.282], [2.765, 4.144, 6.032], [6.256, 7.944, 6.537], [7.796, 3.579, 9.741], [8.646, 10.388, 13.206], [8.501, 5.274, 7.774], [4.502, 0.833, 11.643], [6.557, 0.323, 5.199], [7.849, 10.387, 6.13], [9.628, 0.435, 12.036], [1.985, 8.235, 12.092], [1.267, 0.123, 5.005], [1.143, 2.937, 9.418], [5.297, 0.058, 7.488], [2.272, 2.344, 8.347], [1.971, 1.234, 7.218], [5.749, 4.013, 6.713], [7.004, 6.656, 5.918], [8.085, 7.759, 10.029], [9.96, 2.272, 23.56], [4.61, 0.497, 20.121], [7.019, 4.019, 20.342], [0.692, 5.868, 19.869], [2.282, 2.322, 18.506], [3.562, 4.021, 23.987], [2.12, 7.519, 22.465], [4.711, 5.769, 23.553], [1.735, 9.859, 15.95], [9.691, 9.325, 18.175], [4.664, 7.451, 19.682], [9.958, 5.771, 23.569], [5.96, 5.77, 21.968], [6.002, 0.519, 23.934], [0.629, 2.271, 19.869], [1.853, 4.053, 20.334], [8.811, 7.522, 23.996], [4.795, 9.65, 17.916], [8.814, 0.528, 23.995], [1.934, 0.473, 20.276], [8.812, 4.02, 23.99], [4.709, 9.267, 23.559], [0.629, 9.252, 19.775], [0.71, 9.264, 21.983], [5.575, 0.563, 14.528], [8.402, 4.152, 18.614], [9.981, 1.94, 18.076], [0.753, 4.023, 23.933], [7.242, 9.229, 18.603], [8.912, 3.928, 16.598], [7.172, 5.799, 18.436], [3.238, 9.268, 22.171], [9.869, 3.938, 19.939], [2.022, 5.676, 18.287], [5.569, 0.423, 16.602], [8.49, 2.272, 22.171], [0.754, 0.521, 23.933], [7.376, 7.521, 22.462], [0.399, 8.378, 15.598], [3.562, 7.519, 23.986], [9.961, 9.271, 23.57], [5.769, 5.854, 19.9], [8.489, 9.273, 22.184], [3.234, 5.77, 22.17], [8.47, 0.466, 18.717], [0.717, 2.27, 21.978], [4.57, 4.192, 19.358], [7.137, 0.599, 20.321], [0.708, 5.774, 21.982], [3.241, 2.268, 22.177], [6.003, 4.026, 23.934], [5.893, 2.232, 19.804], [3.563, 0.517, 23.99], [5.664, 9.162, 19.833], [1.868, 9.634, 18.021], [7.654, 0.381, 16.629], [7.134, 7.472, 20.378], [7.376, 0.522, 22.467], [1.813, 7.56, 20.339], [8.488, 5.772, 22.18], [6.002, 7.516, 23.929], [8.45, 7.56, 18.661], [7.373, 4.023, 22.462], [3.286, 0.524, 18.583], [4.709, 2.27, 23.566], [7.03, 8.713, 14.557], [5.963, 2.276, 21.983], [8.374, 7.808, 11.623], [0.752, 7.522, 23.943], [5.963, 9.266, 21.976], [2.124, 4.019, 22.461], [2.126, 0.518, 22.463], [0.268, 0.682, 15.777], [9.926, 0.509, 20.142], [9.032, 5.658, 12.175], [4.99, 1.808, 17.936], [6.562, 9.416, 12.805], [3.855, 1.358, 13.688], [1.152, 3.656, 16.666], [9.805, 5.865, 18.254], [10.284, 2.634, 16.245], [9.869, 7.585, 20.076], [4.858, 3.55, 13.534], [2.53, 9.925, 13.996], [7.462, 2.338, 18.52], [1.269, 5.458, 14.683], [3.408, 0.587, 16.245], [3.82, 4.406, 16.576], [9.32, 6.394, 13.997], [0.347, 1.313, 12.622], [4.558, 8.739, 12.756], [10.22, 6.093, 15.944], [3.015, 4.13, 18.18], [3.093, 7.503, 14.627], [3.253, 5.237, 14.488], [8.908, 9.373, 15.555], [10.08, 3.122, 14.312]]}, "structure_after_r2SCAN": {"cell_angstrom": [10.5, 10.5, 29.0], "elements": "Si O O O O O O Si O Si O O Si O Si Si O O O O O O O Si O Si Si Si O Si O O Si O Si O O O Si Si O O O O O O Si Si O O O O O O Si Si O O O O O Si Si O O O O Si O Si O Si Hf O O Hf O O Hf Hf Hf O O Hf O O Hf O O O O O O Hf Hf O O Hf O O O O O O O O Hf O O Hf O O Hf Hf O O Hf O O O O O O Hf O Hf O O O Hf O O O Hf Hf Hf Hf O O O O O Hf Hf O O Ce O Ce Ce O O Nb O O O O O O O O O O Ce Nb O Ce Ce O", "tags": "1110101010101110100110010101011000111110100101100001110011010011010000012111122211122211212122121112111211122212212212112221211112122121212122221111111111111111111111111", "positions_angstrom": [[6.019, 4.035, 12.308], [2.225, 0.108, 10.718], [0.614, 3.881, 11.822], [4.388, 4.452, 5.89], [4.311, 9.552, 9.641], [7.135, 4.186, 5.823], [2.613, 4.967, 10.314], [8.097, 5.47, 6.198], [6.766, 2.619, 11.915], [2.338, 1.19, 5.634], [6.464, 1.369, 9.616], [5.652, 2.505, 7.267], [5.165, 8.197, 9.375], [7.578, 6.205, 9.913], [0.828, 2.777, 12.993], [0.326, 8.301, 8.259], [6.681, 8.636, 9.866], [5.387, 7.601, 7.867], [7.51, 8.94, 6.801], [2.341, 2.889, 13.555], [3.69, 6.01, 12.48], [2.685, 3.723, 7.602], [7.8, 0.941, 7.391], [1.104, 4.347, 10.3], [9.202, 10.196, 5.245], [7.495, 2.217, 10.547], [0.176, 9.542, 5.577], [3.243, 8.55, 13.188], [9.549, 5.746, 5.497], [3.741, 0.452, 10.291], [8.864, 7.617, 16.296], [5.148, 8.707, 5.606], [6.307, 1.23, 8.039], [0.181, 9.492, 7.191], [1.444, 9.225, 10.863], [5.164, 4.526, 10.982], [9.317, 8.17, 9.024], [4.46, 6.96, 10.135], [7.409, 4.944, 8.913], [5.132, 10.328, 5.862], [7.2, 5.074, 12.623], [1.743, 5.409, 5.662], [5.978, 4.854, 8.104], [10.448, 5.452, 10.141], [0.517, 6.892, 7.469], [3.508, 1.689, 9.227], [3.963, 5.642, 10.935], [0.481, 6.482, 5.895], [0.49, 7.967, 5.109], [2.345, 2.781, 5.176], [3.814, 0.568, 5.316], [8.752, 1.254, 10.897], [1.429, 8.493, 9.403], [10.418, 9.645, 11.202], [2.765, 4.144, 6.032], [6.256, 7.944, 6.537], [7.846, 3.592, 9.729], [8.822, 10.351, 13.151], [8.501, 5.274, 7.774], [4.561, 0.863, 11.622], [6.557, 0.323, 5.199], [7.849, 10.387, 6.13], [9.729, 0.415, 11.928], [2.139, 8.259, 11.973], [1.267, 0.123, 5.005], [1.143, 2.959, 9.385], [5.297, 0.058, 7.488], [2.272, 2.344, 8.347], [1.971, 1.234, 7.218], [5.749, 4.013, 6.713], [7.004, 6.656, 5.918], [8.084, 7.79, 10.01], [10.327, 2.433, 23.228], [4.966, 0.635, 19.792], [7.397, 4.189, 20.022], [1.045, 6.044, 19.549], [2.724, 2.449, 18.179], [3.929, 4.181, 23.655], [2.487, 7.68, 22.133], [5.078, 5.93, 23.221], [2.167, 9.737, 15.69], [9.998, 9.479, 17.892], [5.014, 7.546, 19.404], [10.326, 5.932, 23.237], [6.327, 5.931, 21.636], [6.369, 0.68, 23.602], [1.057, 2.392, 19.566], [2.276, 4.222, 19.968], [9.178, 7.683, 23.664], [4.998, 9.6, 17.637], [9.181, 0.689, 23.663], [2.314, 0.624, 19.93], [9.179, 4.18, 23.658], [5.076, 9.427, 23.227], [0.992, 9.404, 19.48], [1.077, 9.425, 21.652], [5.904, 0.665, 14.308], [8.775, 4.346, 18.355], [10.468, 1.999, 17.793], [1.12, 4.183, 23.601], [7.451, 9.466, 18.062], [9.447, 4.052, 16.401], [7.514, 5.972, 18.121], [3.605, 9.429, 21.839], [10.292, 4.077, 19.599], [2.302, 5.795, 17.903], [6.165, 0.146, 16.334], [8.856, 2.433, 21.839], [1.121, 0.682, 23.601], [7.742, 7.682, 22.13], [0.685, 8.401, 15.412], [3.929, 7.68, 23.654], [10.328, 9.431, 23.238], [6.125, 5.973, 19.59], [8.856, 9.434, 21.852], [3.601, 5.93, 21.838], [8.843, 0.657, 18.428], [1.084, 2.431, 21.646], [4.966, 4.278, 19.036], [7.501, 0.706, 19.986], [1.075, 5.935, 21.65], [3.608, 2.429, 21.845], [6.37, 4.187, 23.602], [6.275, 2.344, 19.45], [3.93, 0.678, 23.658], [5.984, 9.278, 19.512], [2.204, 9.702, 17.747], [8.193, 0.661, 16.326], [7.484, 7.709, 20.015], [7.744, 0.683, 22.135], [2.172, 7.711, 19.997], [8.854, 5.933, 21.848], [6.369, 7.677, 23.597], [8.77, 7.748, 18.364], [7.74, 4.183, 22.13], [3.684, 0.597, 18.197], [5.076, 2.43, 23.234], [7.082, 9.052, 14.917], [6.33, 2.437, 21.651], [8.382, 7.866, 11.598], [1.12, 7.682, 23.611], [6.33, 9.426, 21.644], [2.491, 4.18, 22.129], [2.493, 0.679, 22.131], [0.749, 0.683, 15.52], [10.293, 0.666, 19.872], [9.18, 5.699, 12.061], [5.559, 1.68, 17.573], [6.709, 9.4, 12.944], [4.076, 1.501, 13.68], [1.691, 3.712, 16.192], [10.108, 6.079, 17.995], [10.758, 2.657, 16.006], [10.212, 7.764, 19.778], [4.994, 3.694, 13.522], [2.798, 10.08, 13.679], [7.915, 2.516, 18.251], [1.34, 5.605, 14.19], [3.745, 0.611, 15.961], [4.237, 4.574, 16.359], [9.319, 6.58, 13.836], [0.458, 1.329, 12.408], [4.791, 8.612, 12.647], [10.381, 6.174, 15.666], [3.354, 4.27, 17.935], [3.167, 7.76, 14.607], [3.348, 5.307, 14.446], [9.342, 9.56, 15.422], [10.24, 3.085, 14.142]]}, "run_times": ["melt and quench of 2 cells with the learned potential PET-MAD, 64 runs (169 atoms): 2,095 to 5,695 s each on 4 vCPUs (AMD EPYC, Intel Xeon).", "r²SCAN relaxation, 127 runs (169 atoms): 546 to 6,864 s each on 16 vCPUs (AMD EPYC, Intel Xeon).", "HSE06 single point, 4 runs (169 atoms): 672 to 1,962 s each on 16 vCPUs (AMD EPYC, Intel Xeon).", "r²SCAN relaxation, with no result as it passed its time limit: 21,604 s on 16 vCPUs (Intel Xeon)."]}